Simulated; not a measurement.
{"formula": "BaCuSe2", "space_group": "P4/nmm", "property": "electric field gradients and quadrupole couplings", "method": {"name": "r²SCAN+rVV10", "program": "dft", "known_error": "In our tests on 74 crystals, 83 quadrupole couplings of various elements lay typically 10% from the measured ones, and within 25% four times in five, though small ones can be far off."}, "notes": ["The gradients are for atoms at rest. Vzz is the tensor's principal value of largest size. A coupling is the size of eQVzz/h, for the isotope's tabulated quadrupole moment Q (Stone, IAEA, INDC(NDS)-0833, 2021). A site's number counts its element's sites in the structure's order."], "caution": "Some of these results are doubtful; see the notes after them.", "structure": {"origin_choice": 2, "cell": {"a": 4.616, "c": 9.422}, "sites": [["Ba", "2c", 0.25, 0.25, 0.2998], ["Cu", "2c", 0.25, 0.25, 0.8977], ["Se", "2a", 0.75, 0.25, 0], ["Se", "2c", 0.25, 0.25, 0.6437]], "relaxed_in": "r²SCAN+rVV10", "starting_structure": "a calculated one, made by putting other elements into a structure from the Materials Project or the Crystallography Open Database and relaxing it with the learned potential PET-OMat"}, "values": {"sites": {"Ba": {"Vzz_1e21_V_per_m2": 5.11, "asymmetry": 0.0, "isotope": "137Ba", "quadrupole_coupling_size_MHz": 29.2, "highest_NQR_line_MHz": 14.6}, "Cu": {"Vzz_1e21_V_per_m2": -6.13, "asymmetry": 0.0, "Vzz_axis": "along c (towards a neighbouring Se)", "isotope": "63Cu", "quadrupole_coupling_size_MHz": 32.6, "highest_NQR_line_MHz": 16.3}, "Se1": {"Vzz_1e21_V_per_m2": -22.8, "asymmetry": 0.0}, "Se2": {"Vzz_1e21_V_per_m2": 9.78, "asymmetry": 0.0}}}, "ground_state": {"method": "r²SCAN+rVV10", "program": "dft", "energy_above_hull_meV_per_atom": 0, "magnetic_order": "none"}, "notes_on_the_results": {"notes": ["By Löwdin's projections, Cu's d orbitals hold 9.68 electrons, and dxy + dx²−y² − (dxz + dyz)/2 − dz² is −0.09, with z along the axis of Vzz. These counts move charge from anions to cations, so they compare only between sites with like neighbours, and to about 0.03 electron. A positive imbalance makes Vzz more positive, but uneven p orbitals, which aren't counted, often outweigh it.", "At Ba, Se1 and Se2, a coarser mesh of k-points may change the gradient by up to a quarter, or by 0.04 × 10²¹ V/m² where it is small."]}, "run_times": {"this_property": ["r²SCAN+rVV10 single point with electric field gradients, 2 runs (8 atoms): 10 s (968 k-points) and 20 s (1,944 k-points) on 16 vCPUs (AMD EPYC).", "r²SCAN+rVV10 single point (8 atoms, 432 k-points): 36 s on 4 vCPUs (AMD EPYC).", "Together these used 10 vCPU-minutes."]}}